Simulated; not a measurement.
{"formula": "Sr6TeSe3S2", "space_group": "C2/m", "property": "effective masses", "method": {"name": "r²SCAN+rVV10 without spin–orbit coupling or phonons, as the bare bands' conductivity masses, averaged over each edge's carriers at 300 K", "program": "The DFT code and BoltzTraP2 26.3.1", "known_error": "In our tests against HSE06 with spin–orbit coupling, r²SCAN's mean masses were 8% off for the electrons of 12 semiconductors and 13% off for the holes of nine, which were mostly too light."}, "notes": ["A carrier's mass is the harmonic mean over directions.", "The distance to the next band is the least at one k-point, among the states within 0.1 eV of the edge.", "Spin–orbit coupling on its heavy atoms can change the masses markedly.", "Coordinates of k are in the reciprocal axes of the conventional cell.", "The remaining notes are on the crystal's structure and ground state.", "The gap in r²SCAN+rVV10 is typically 20 to 30% too narrow, by our tests.", "With spin–orbit coupling a gap in r²SCAN+rVV10 is usually too narrow, so it needn't be nearer the real one than the gap without."], "structure": {"cell": {"a": 19.232, "b": 4.412, "c": 8.846, "beta": 103.22}, "sites": [["Sr", "4i", 0.1696, 0, 0.5786], ["Sr", "4i", 0.1718, 0, 0.0929], ["Sr", "4i", 0.4969, 0, 0.736], ["Te", "2a", 0, 0, 0], ["Se", "2c", 0, 0, 0.5], ["Se", "4i", 0.3346, 0, 0.1693], ["S", "4i", 0.3317, 0, 0.663]], "relaxed_in": "r²SCAN+rVV10", "starting_structure": "a calculated one from the Alexandria database"}, "values": {"electron_mass_mₑ": 0.4, "electron_masses_by_direction_mₑ": {"at 2° from the normal to the bc plane": 0.43, "across that direction": 0.38}, "electron_density_of_states_mass_mₑ": 0.85, "effective_density_of_conduction_states_at_300_K_per_cm3": 2e+19, "conduction_bottom_at": "zone-boundary point k = (1, 0, 0)", "distance_to_the_next_conduction_band_eV": 0.61, "hole_mass_mₑ": 0.62, "hole_masses_by_direction_mₑ": {"along b": 0.3, "at 2° from c": 0.91, "at 2° from the normal to the bc plane": 2.5}, "hole_density_of_states_mass_mₑ": 0.79, "effective_density_of_valence_states_at_300_K_per_cm3": 1.8e+19, "valence_top_at": "Γ", "distance_to_the_next_valence_band_eV": 0.09}, "ground_state": {"method": "r²SCAN+rVV10", "program": "dft", "energy_above_hull_meV_per_atom": 30, "magnetic_order": "none"}, "run_times": {"this_property": ["r²SCAN+rVV10 single point with band energies, 6 runs (12 atoms, 24 k-points): from 8 s (bands at 50 k-points) to 27 s (bands at 320 k-points) on 16 vCPUs (AMD EPYC), summing to 1.8 min.", "BoltzTraP2, band interpolation and Boltzmann transport (12 atoms, 5 bands, 791 irreducible k-points): 27 s on 4 vCPUs (Intel Xeon).", "Together these used 31 vCPU-minutes."]}}